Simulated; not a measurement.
{"formula": "RbPaSe2Cl", "space_group": "P2_1/m", "property": "band gap", "method": {"name": "HSE06, without phonons or spin–orbit coupling", "program": "dft", "known_error": "We have no test on such magnets, and in our tests on four magnetic dioxides of actinides HSE06 missed the measured gap by 0.3 eV on average."}, "notes": ["Whether the gap is direct is judged in the zone of the magnetic cell, which is twice as large as the crystal's primitive cell and folds its bands.", "Spin–orbit coupling, which is left out, splits a partly filled f shell, and may change this gap markedly.", "The remaining notes are on the crystal's structure and ground state.", "Few compounds of Pa have been made, so a missing competing phase is likelier than usual.", "A partly filled 5f shell has several states in r²SCAN, and a calculation can end in one that is up to 0.1 eV per atom above the lowest, with another gap and another ranking of the magnetic orders.", "r²SCAN puts the filled 5f levels of protactinium too high and the empty ones too low, so the real gap may be much wider than r²SCAN's.", "r²SCAN+rVV10 can choose the wrong magnetic order, or give one to a crystal that really has none."], "caution": "The crystal's structure or ground state is in some doubt; see the notes after the results.", "structure": {"cell": {"a": 9.093, "b": 4.239, "c": 9.092, "beta": 103.46}, "sites": [["Rb", "2e", 0.235, 0.25, 0.318], ["Pa", "2e", 0.3389, 0.25, 0.8245], ["Se", "2e", 0.6339, 0.25, 0.3709], ["Se", "2e", 0.664, 0.25, 0.9553], ["Cl", "2e", 0.0399, 0.25, 0.7488]], "relaxed_in": "r²SCAN+rVV10", "starting_structure": "a calculated one from the Alexandria database"}, "values": {"band_gap_eV": 2.34, "gap_type": "direct", "least_direct_gap_eV": 2.34, "band_gap_with_spin_orbit_eV": null}, "ground_state": {"method": "r²SCAN+rVV10", "program": "dft", "energy_above_hull_meV_per_atom": 45, "band_gap_eV": 0.76, "band_gap_with_spin_orbit_eV": 0.59, "magnetic_order": "antiferromagnetic", "kind_of_order_is_decided_in_this_method": false}, "notes_on_the_results": {"notes": ["HSE06 with spin–orbit coupling isn't set up here for magnets. The change that the coupling makes in r²SCAN+rVV10 would leave a gap of 2.17 eV, but what it does to this partly filled shell there needn't hold in HSE06.", "The remaining notes are on the crystal's structure and ground state.", "The ground state's moments on protactinium are the spins alone, without the orbital moments that spin–orbit coupling brings. The real moments on protactinium, and their order, may be quite different, or they may vanish.", "The magnetic order is undecided, since the lowest states are too close to rank with confidence."]}, "run_times": {"this_property": ["HSE06 single point with band energies, 2 runs (20 atoms, 12 k-points, bands at 6 k-points, spin-polarised): 14 to 16 min each on 32 vCPUs (Intel Xeon).", "PBEsol+U single point, 2 runs (20 atoms, 4 k-points, spin-polarised): 36 s to 7.2 min each on 4 vCPUs (Intel Xeon).", "PBEsol+U search for the lowest filling of the orbitals (20 atoms, 4 k-points, spin-polarised, light settings): 10 min on 4 vCPUs (Intel Xeon).", "Together these used 18 vCPU-hours."]}}